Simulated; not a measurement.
{"formula": "YMgSi2", "space_group": "I4_1/amd", "property": "relaxed structure and formation energy", "method": {"name": "r²SCAN", "program": "dft", "known_error": "On alloys and other crystals with few anions or none in our tests, it missed measured formation enthalpies by 0.05 eV per atom and volumes by 1.5% on average. Its competing phases and elements may have used any of our builds. Put on one zero, their energies agreed within 0.13 meV per atom in nine of ten, but about one magnetic run in fifty ended in another state."}, "notes": ["A learned potential took the relaxation's first steps, and DFT finished it. No distortion of lower symmetry was looked for, except any that an order of spins or orbitals brings, so the crystal may be unstable against one.", "The hull is built from a list of measured and predicted phases of these elements, in the same method. Most of those were relaxed by a learned potential and then loosely by DFT, which in a few left the potential's cell as it was.", "In our tests the cohesive energies of 22 transition metals missed by 0.4 eV per atom on average, and a compound carries its elements' errors in proportion.", "The states at the Fermi level are averaged over about 0.1 eV.", "A label such as Si1 counts that element's sites, in the structure's order.", "The formation energy is relative to hcp Y (ferromagnetic in r²SCAN, unlike the real metal; the moments lower that metal by about 40 meV per Y atom), hcp Mg and diamond Si.", "Our list of phases has no other structure of this formula, so none was compared."], "structure": {"origin_choice": 2, "cell": {"a": 4.166, "c": 36.408}, "sites": [["Y", "8e", 0, 0.25, 0.2967], ["Mg", "8e", 0, 0.25, 0.1249], ["Si", "8e", 0, 0.25, 0.7642], ["Si", "8e", 0, 0.25, 0.8269]], "relaxed_in": "r²SCAN", "before_relaxation": {"source": "a guess, made by putting other elements into another crystal's structure, and relaxing or resizing it with learned potentials", "space_group": "I4_1/amd", "origin_choice": 2, "cell": {"a": 4.148, "c": 36.567}, "sites": [["Y", "8e", 0, 0.25, 0.2979], ["Mg", "8e", 0, 0.25, 0.1249], ["Si", "8e", 0, 0.25, 0.7646], ["Si", "8e", 0, 0.25, 0.8273]]}}, "values": {"formation_energy_eV_per_atom": -0.514, "energy_above_hull_meV_per_atom": 40, "cohesive_energy_eV_per_atom": 4.31, "band_gap_eV": 0.0, "states_at_fermi_level_per_eV_per_atom": 0.26, "unenhanced_sommerfeld_coefficient_mJ_per_K2_per_mol_of_atoms": 0.62, "density_g_per_cm3": 3.56, "volume_Å3_per_atom": 19.75, "magnetic_order": "none", "dimensions_of_bonding": 3, "is_polar": false, "nearest_neighbours_Å": {"Si–Si": 2.28, "Mg–Si": 2.72, "Y–Si": 3.04}, "neighbours": {"Y": "10 Si (2 at 3.04, 4 at 3.14 and 4 at 3.17 Å) and 4 Mg at 3.53 Å", "Mg": "4 Si at 2.72 Å, 4 Mg at 2.95 Å and 4 Y at 3.53 Å", "Si1": "3 Si (1 at 2.28 and 2 at 2.33 Å) and 6 Y (2 at 3.04 and 4 at 3.17 Å)", "Si2": "1 Si at 2.28 Å, 4 Mg at 2.72 Å and 4 Y at 3.14 Å"}, "shortest_distances_of_other_pairs_Å": {"Y–Y": 3.99}, "lowest_mixture_of_other_formulas": [{"formula": "Y3Si5", "space_group": "P-62c", "share_of_atoms": 0.545, "formation_energy_eV_per_atom": -0.725, "structure_is_from": "our own calculations"}, {"formula": "Mg2Si", "space_group": "Fm-3m", "share_of_atoms": 0.341, "formation_energy_eV_per_atom": -0.204, "structure_is_from": "the Materials Project"}, {"formula": "Y2MgSi2", "space_group": "P4/mbm", "share_of_atoms": 0.114, "formation_energy_eV_per_atom": -0.786, "structure_is_from": "the Materials Project"}], "energy_above_that_mixture_meV_per_atom": 40}, "notes_on_the_results": {"notes": ["The relaxed crystal is itself among the listed phases, one built by analogy with a form of CeMgSi₂.", "No moments survive from a start with parallel spins.", "Its electrons could fill whole bands, but these overlap the next by at least 0.74 eV."]}, "run_times": {"relaxation_and_ground_state": ["The learned potential PET-MAD, first guess at the structure, which DFT may not use (16 atoms): 14 s on 4 vCPUs (AMD EPYC).", "r²SCAN single point, 4 runs (16 atoms): from 10 s (121 k-points, light settings) to 20 s (121 k-points, spin-polarised, light settings) on 4 vCPUs (AMD EPYC), summing to 63 s.", "r²SCAN relaxation (16 atoms, 121 k-points, 6 steps): 9 s on 16 vCPUs (AMD EPYC).", "r²SCAN single point with band energies (16 atoms, 200 k-points, bands at 84 k-points): 8 s on 16 vCPUs (AMD EPYC).", "Together these used 9.7 vCPU-minutes."]}}